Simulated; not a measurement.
{"material": "amorphous SiO₂/largely crystalline HfO₂ with an oxide layer of 50% Ag and 50% Lu, at 10.9×10¹⁴ cations/cm²", "family": "thinner and thicker dipole layers between amorphous silica and largely crystalline hafnia", "design": {"dopant": "Lu", "codopant": "Ag", "share": 50, "cations": 12}, "added_cations_1e14_per_cm2": {"Ag": 5.44, "Lu": 5.44}, "method": "Learned potentials made this structure. NEP89 quenched the two films, and PET-MAD relaxed them, and then, with every mass set to 25 u, melted the middle of the stack at 5000 K, held it at 3200 K for 4.5 ps, cooled it to 1400 K in 9 ps and then to 100 K, and relaxed it. r²SCAN at 500 eV (PAW, Γ point, dipole correction) then relaxed it for up to 12 steps, towards 0.12 eV/Å. Atoms tagged 0 stayed where the potentials put them, and those tagged 2 moved as one body. The undoped stacks' and crystalline oxides' values were calculated beforehand in the DFT code, with the same PAW files. A threshold shift is the vacuum step of a blank, which is the same stack with a layer of HfO₂, less this stack's. The blank's layer has as many cations as this one. What HSE06 adds to the blank is taken from a blank with eight. No cell was tested for whether bonds still join the silica to the hafnia.", "check_against_measurements": "At this dose the method failed its check. With La, Al and Y, mean shifts from the blank were 0.37 V off, where predicting no shift gives 0.29, though the three came out in the measured order. From the stack with no layer, which wasn't the check's zero, they were 0.20 V off. The measured values were interpolated or scaled from other doses, and the other elements and quantities are unchecked at this one. No measured shift was compared for Ag. No measured shift was compared for Lu.", "limits": "There is no silicon channel, gate metal or fixed charge, and the layer was put at the interface by hand. The potentials have no explicit long-range electrostatics. PET-MAD's energies favour large dipoles more than r²SCAN's do, so it probably exaggerates differences between layers. The slab's free faces can set its gap. The melt's height is fixed by an assumed volume for each oxide, which the added thickness mostly repeats.", "note": "This is one small glass. Its step scatters from glass to glass by 0.6 to 1.2 V, depending on the layer, so only the mean of many is a prediction. A state's shares are as the DFT code divides it among the atoms, and another division would give other shares.", "zero_of_the_shifts": "The blank only adds HfO₂ to HfO₂, which should shift nothing, yet its vacuum step lies 0.41 ± 0.05 V from that of the stack with no layer, for an unknown cause. So the zero of these shifts is unsure by about that much, and those from the blank were mostly more negative than the measured ones.", "threshold_shift_of_all_cells_V": {"mean": -1.001, "standard_error": 0.092, "cells": 122, "mean_from_the_stack_with_no_layer": -0.573}, "r2SCAN": {"vacuum_step_hafnia_less_silica_eV": -0.768, "slab_gap_eV": 2.455, "highest_filled_state_shares": {"O": 0.4, "Si": 0.01, "Hf": 0.0, "Ag": 0.56, "Lu": 0.02}, "lowest_empty_state_shares": {"O": 0.42, "Si": 0.02, "Hf": 0.05, "Ag": 0.47, "Lu": 0.04}, "threshold_shift_V": -1.51, "largest_force_left_eV_per_angstrom": 0.518, "dopants": {"Ag": {"effective_coordination_number": 3.86, "oxygen_bond_angstrom": 2.411, "share_of_its_oxygens_on_Si": 0.33, "share_of_its_oxygens_on_Hf": 0.67}, "Lu": {"effective_coordination_number": 4.97, "oxygen_bond_angstrom": 2.187, "share_of_its_oxygens_on_Si": 0.6, "share_of_its_oxygens_on_Hf": 0.36}}, "Si_O_Si_bridges": 42, "oxygens_on_one_Si": 13, "O_O_bonds": 0}, "structure_from_the_learned_potentials": {"cell_angstrom": [10.5, 10.5, 30.0], "elements": "O O O Si O O Si O O Si Si Si O O Si Si O Si O Si O Si Si Si O O Si O Si O O O Si Si O O Si O O Si O O Si O O O O O O O O O O Si O Si Si O O Si O O O O O O O O Si O O O O Hf Hf O O O O O O O O Hf Hf O O Hf O O O Hf O O O O Hf Hf O O O O Hf O Hf O O O Hf O Hf Hf O O O O O Hf Hf Hf O O O Hf Hf O O Hf O Hf O O O Hf O Hf O O O O Hf O Hf O Ag O O Lu O Ag Lu O O Lu Ag O O O Lu Lu Ag O Lu O Ag O Ag O", "tags": "011011110011110001000010000011011101011110111101000011001110011110001010212112212221211212111111112222111222212212111221122122111222221121122211111111111111111111111111", "positions_angstrom": [[9.99, 1.163, 5.406], [6.771, 1.412, 10.842], [4.64, 7.785, 15.604], [6.334, 0.602, 7.196], [10.163, 8.45, 9.387], [6.902, 6.672, 16.32], [9.53, 3.223, 13.424], [0.315, 9.275, 11.743], [8.33, 4.993, 7.899], [7.31, 4.896, 9.163], [0.312, 1.683, 9.27], [4.545, 9.258, 9.64], [8.209, 9.563, 10.905], [0.194, 2.862, 10.345], [10.016, 8.405, 7.787], [2.273, 7.023, 7.016], [2.165, 5.665, 6.118], [6.407, 5.62, 11.752], [5.89, 4.426, 8.482], [10.462, 2.546, 6.195], [2.137, 4.033, 8.187], [7.879, 7.685, 5.973], [3.372, 5.133, 12.059], [8.198, 4.75, 6.282], [9.816, 9.944, 7.286], [5.176, 10.099, 6.644], [4.969, 8.501, 6.866], [7.59, 0.715, 6.178], [7.434, 2.843, 11.32], [6.959, 6.028, 10.237], [8.616, 7.689, 7.41], [4.041, 4.03, 13.042], [0.512, 4.182, 11.206], [9.832, 9.576, 10.535], [2.608, 6.528, 8.541], [7.957, 3.607, 9.978], [9.007, 10.452, 5.961], [2.88, 0.991, 11.825], [3.471, 5.008, 10.4], [7.039, 10.458, 10.199], [4.025, 8.926, 13.313], [3.49, 7.952, 6.422], [6.264, 8.104, 15.918], [7.263, 6.564, 12.735], [9.802, 0.548, 9.819], [3.439, 10.146, 15.653], [8.546, 9.016, 5.209], [9.908, 4.498, 12.346], [6.987, 0.029, 8.561], [0.841, 7.789, 7.065], [8.214, 6.169, 5.439], [1.482, 3.083, 5.835], [4.244, 0.343, 9.348], [3.54, 8.741, 14.884], [6.249, 7.796, 6.128], [5.566, 3.624, 7.083], [2.28, 5.184, 9.339], [4.911, 6.258, 12.016], [1.771, 0.956, 9.341], [2.477, 4.132, 6.603], [10.492, 2.224, 7.778], [2.382, 6.313, 12.67], [3.106, 9.128, 10.471], [5.813, 9.37, 10.701], [6.368, 9.168, 17.136], [5.664, 2.043, 7.396], [4.088, 3.887, 6.455], [4.992, 8.235, 8.455], [2.909, 0.439, 10.354], [6.736, 4.058, 6.035], [0.847, 5.352, 10.12], [9.41, 3.754, 5.852], [3.582, 0.412, 22.777], [8.667, 7.284, 20.609], [2.17, 5.669, 23.262], [2.059, 8.08, 14.678], [4.837, 0.219, 18.796], [8.79, 2.17, 24.742], [8.792, 9.166, 24.743], [7.755, 2.18, 21.13], [1.054, 0.419, 22.977], [6.306, 3.92, 22.977], [0.732, 9.17, 24.789], [6.759, 3.834, 20.399], [10.086, 0.418, 24.369], [10.09, 6.122, 19.864], [0.259, 10.074, 17.63], [2.17, 9.168, 23.262], [8.891, 3.872, 14.746], [8.791, 5.67, 24.744], [2.477, 2.148, 21.185], [0.232, 1.746, 17.964], [7.587, 5.55, 21.172], [2.0, 5.732, 17.112], [4.722, 7.575, 19.025], [2.311, 9.307, 21.112], [3.486, 7.66, 20.573], [3.096, 3.878, 16.864], [8.834, 7.413, 22.784], [3.54, 9.166, 24.735], [8.834, 0.414, 22.786], [0.732, 2.17, 24.79], [3.519, 0.705, 17.31], [4.726, 4.956, 16.848], [1.302, 5.587, 18.98], [6.306, 0.421, 22.976], [3.581, 3.916, 22.779], [1.053, 3.919, 22.974], [4.834, 7.419, 24.364], [7.426, 7.479, 19.099], [7.422, 9.17, 23.27], [2.168, 2.17, 23.261], [1.89, 7.655, 19.179], [5.98, 2.169, 24.79], [2.482, 5.71, 20.938], [5.134, 4.983, 20.106], [8.439, 2.404, 12.49], [4.833, 0.418, 24.362], [10.086, 3.918, 24.368], [8.679, 0.344, 20.647], [0.059, 3.867, 18.312], [1.055, 7.418, 22.976], [6.307, 7.42, 22.978], [3.562, 3.819, 20.671], [4.834, 3.918, 24.363], [5.98, 5.668, 24.791], [7.533, 0.227, 19.078], [3.811, 0.58, 20.615], [10.001, 6.136, 16.058], [7.42, 2.17, 23.268], [3.539, 2.167, 24.732], [3.541, 5.67, 24.734], [0.734, 5.668, 24.788], [10.086, 7.418, 24.368], [9.868, 9.018, 20.434], [6.192, 9.155, 19.305], [3.583, 7.414, 22.777], [2.635, 3.968, 18.92], [5.032, 2.392, 20.542], [8.831, 3.917, 22.786], [7.421, 5.67, 23.271], [5.98, 9.171, 24.79], [0.99, 9.471, 19.417], [7.479, 9.133, 21.148], [5.163, 4.826, 14.731], [2.241, 4.051, 15.062], [10.358, 1.095, 19.851], [5.929, 6.001, 18.169], [1.922, 3.944, 11.963], [6.501, 2.0, 17.889], [8.938, 4.263, 16.86], [1.943, 1.988, 16.94], [6.84, 8.774, 14.555], [6.01, 8.295, 12.736], [9.93, 3.736, 20.734], [0.342, 2.336, 13.617], [2.398, 0.444, 19.071], [7.35, 4.224, 18.529], [1.409, 6.015, 15.1], [2.107, 8.363, 12.382], [8.11, 0.062, 16.651], [4.815, 9.278, 20.885], [2.402, 2.528, 13.412], [4.499, 2.312, 16.861], [8.634, 6.381, 14.396], [6.465, 4.009, 11.95], [10.103, 8.19, 16.778], [9.094, 2.068, 16.974]]}, "structure_after_r2SCAN": {"cell_angstrom": [10.5, 10.5, 30.0], "elements": "O O O Si O O Si O O Si Si Si O O Si Si O Si O Si O Si Si Si O O Si O Si O O O Si Si O O Si O O Si O O Si O O O O O O O O O O Si O Si Si O O Si O O O O O O O O Si O O O O Hf Hf O O O O O O O O Hf Hf O O Hf O O O Hf O O O O Hf Hf O O O O Hf O Hf O O O Hf O Hf Hf O O O O O Hf Hf Hf O O O Hf Hf O O Hf O Hf O O O Hf O Hf O O O O Hf O Hf O Ag O O Lu O Ag Lu O O Lu Ag O O O Lu Lu Ag O Lu O Ag O Ag O", "tags": "011011110011110001000010000011011101011110111101000011001110011110001010212112212221211212111111112222111222212212111221122122111222221121122211111111111111111111111111", "positions_angstrom": [[9.99, 1.163, 5.406], [6.776, 1.407, 10.859], [5.054, 7.973, 14.832], [6.334, 0.602, 7.196], [10.16, 8.451, 9.384], [7.233, 7.201, 16.112], [9.578, 3.199, 13.375], [0.312, 9.256, 11.738], [8.33, 4.993, 7.899], [7.31, 4.896, 9.163], [0.334, 1.684, 9.257], [4.552, 9.287, 9.609], [8.209, 9.567, 10.893], [0.239, 2.874, 10.314], [10.016, 8.405, 7.787], [2.273, 7.023, 7.016], [2.165, 5.665, 6.118], [6.502, 5.647, 11.768], [5.89, 4.426, 8.482], [10.462, 2.546, 6.195], [2.137, 4.033, 8.187], [7.879, 7.685, 5.973], [3.532, 5.026, 12.02], [8.198, 4.75, 6.282], [9.816, 9.944, 7.286], [5.176, 10.099, 6.644], [4.969, 8.501, 6.866], [7.59, 0.715, 6.178], [7.514, 2.815, 11.298], [7.037, 6.029, 10.246], [8.616, 7.689, 7.41], [4.185, 3.847, 12.914], [0.595, 4.162, 11.21], [9.832, 9.576, 10.534], [2.608, 6.528, 8.541], [7.946, 3.569, 9.928], [9.007, 10.452, 5.961], [2.848, 1.004, 11.719], [3.537, 4.934, 10.347], [7.037, 10.46, 10.194], [4.032, 9.077, 12.865], [3.49, 7.952, 6.422], [6.48, 8.514, 15.614], [7.321, 6.652, 12.72], [9.835, 0.551, 9.831], [3.738, 10.26, 15.278], [8.546, 9.016, 5.209], [9.956, 4.473, 12.317], [6.987, 0.029, 8.561], [0.841, 7.789, 7.065], [8.214, 6.169, 5.439], [1.482, 3.083, 5.835], [4.293, 0.38, 9.32], [3.716, 8.898, 14.465], [6.249, 7.796, 6.128], [5.566, 3.624, 7.083], [2.318, 5.172, 9.34], [4.975, 6.141, 11.985], [1.79, 0.959, 9.224], [2.477, 4.132, 6.603], [10.492, 2.224, 7.778], [2.528, 6.231, 12.614], [3.053, 9.152, 10.302], [5.814, 9.373, 10.67], [6.077, 9.584, 16.783], [5.664, 2.043, 7.396], [4.088, 3.887, 6.455], [4.992, 8.235, 8.455], [2.914, 0.465, 10.254], [6.736, 4.058, 6.035], [0.91, 5.369, 10.154], [9.41, 3.754, 5.852], [4.071, 0.489, 22.386], [9.108, 7.363, 20.181], [2.659, 5.746, 22.871], [2.275, 8.156, 14.456], [5.447, 0.547, 18.646], [9.279, 2.247, 24.351], [9.281, 9.243, 24.352], [8.257, 2.235, 20.694], [1.544, 0.496, 22.586], [6.795, 3.998, 22.586], [1.222, 9.247, 24.398], [7.21, 3.913, 20.056], [10.575, 0.496, 23.978], [10.499, 6.249, 19.324], [0.732, 10.04, 17.241], [2.66, 9.246, 22.872], [8.797, 3.822, 14.637], [9.28, 5.748, 24.353], [2.947, 2.23, 20.777], [0.853, 1.708, 17.585], [8.064, 5.641, 20.789], [2.484, 5.815, 16.83], [5.176, 7.655, 18.636], [2.78, 9.384, 20.737], [3.953, 7.723, 20.193], [3.612, 3.924, 16.525], [9.323, 7.49, 22.394], [4.029, 9.244, 24.344], [9.323, 0.491, 22.395], [1.221, 2.247, 24.399], [4.247, 0.702, 16.962], [5.21, 5.052, 16.366], [1.776, 5.627, 18.656], [6.796, 0.498, 22.586], [4.07, 3.993, 22.388], [1.542, 3.996, 22.583], [5.323, 7.496, 23.973], [7.857, 7.615, 18.69], [7.911, 9.247, 22.879], [2.658, 2.247, 22.871], [2.372, 7.686, 18.842], [6.469, 2.246, 24.399], [2.928, 5.768, 20.581], [5.608, 5.113, 19.73], [8.558, 2.33, 12.408], [5.322, 0.495, 23.972], [10.575, 3.995, 23.977], [9.167, 0.385, 20.204], [0.602, 3.82, 18.074], [1.544, 7.495, 22.585], [6.796, 7.498, 22.588], [4.064, 3.913, 20.303], [5.323, 3.996, 23.972], [6.47, 5.746, 24.4], [8.135, 0.147, 18.553], [4.249, 0.664, 20.266], [10.325, 6.06, 15.833], [7.91, 2.247, 22.878], [4.028, 2.244, 24.342], [4.03, 5.747, 24.343], [1.223, 5.745, 24.398], [10.575, 7.495, 23.977], [10.337, 9.056, 20.06], [6.6, 9.273, 18.954], [4.072, 7.492, 22.386], [3.179, 4.019, 18.538], [5.544, 2.548, 20.308], [9.32, 3.994, 22.395], [7.91, 5.747, 22.88], [6.469, 9.248, 24.399], [1.466, 9.492, 19.038], [7.928, 9.244, 20.749], [6.057, 4.07, 14.481], [2.491, 4.079, 14.898], [10.914, 1.048, 19.458], [6.383, 6.087, 17.765], [1.989, 3.892, 11.954], [7.169, 1.986, 17.369], [9.404, 4.191, 16.682], [2.582, 1.968, 16.581], [7.223, 9.253, 14.354], [6.132, 8.414, 12.751], [10.406, 3.703, 20.33], [0.4, 2.365, 13.67], [2.967, 0.383, 18.619], [7.792, 4.298, 18.174], [1.731, 6.032, 14.882], [2.133, 8.267, 12.171], [8.67, -0.012, 16.048], [5.266, 9.333, 20.514], [2.508, 2.459, 13.404], [5.096, 2.373, 16.441], [8.8, 6.433, 14.311], [6.672, 4.038, 12.013], [10.392, 8.169, 16.512], [9.688, 2.046, 16.653]]}, "run_times": ["melt and quench of 2 cells with the learned potential PET-MAD, 64 runs (168 atoms): 2,308 to 5,326 s each on 4 vCPUs (AMD EPYC, Intel Xeon).", "r²SCAN relaxation, 125 runs (168 atoms): 147 to 1,434 s each on 16 vCPUs (AMD EPYC, Intel Xeon).", "HSE06 single point, 4 runs (168 atoms): 546 to 1,213 s each on 16 vCPUs (AMD EPYC, Intel Xeon)."]}